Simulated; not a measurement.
{"formula": "LaGe2", "space_group": "I4_1/amd", "property": "Bader charges", "method": {"name": "r²SCAN, with Bader's analysis of the density", "program": "our DFT code", "known_error": "In our tests on over 100 crystals, our DFT code's and VASP's mean charges of an element differed by 0.01 e in the median, and by about 0.3 e at most, in perchlorates, where our DFT code's match a calculation with all the electrons."}, "notes": ["A Bader charge is not an oxidation state: in a salt it's usually smaller, and in an alloy it also counts how the atoms share the space.", "Our own script averages the atoms' charges, and gives any maximum of the density on a bond between two like atoms of a non-metal or metalloid to those atoms.", "Electrons between the atoms, as in an electride, count as an atom's unless the density has a maximum there."], "values": {"mean_charges_e": {"La": 1.49, "Ge": -0.74}, "mean_basin_volumes_Å3": {"La": 23.6, "Ge": 24.4}}, "structure": {"origin_choice": 2, "cell": {"a": 4.321, "c": 15.51}, "sites": [["La", "4a", 0, 0.75, 0.125], ["Ge", "8e", 0, 0.25, 0.2932]], "relaxed_in": "r²SCAN", "starting_structure": "a calculated one from the Materials Project"}, "ground_state": {"method": "r²SCAN", "program": "our DFT code", "energy_above_hull_meV_per_atom": 16, "magnetic_order": "none"}, "run_times": {"this_property": ["Our DFT code, r²SCAN single point with Bader charges (6 atoms, 576 k-points): 7 s on 4 vCPUs (AMD EPYC)."]}}